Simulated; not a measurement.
{"formula": "Zr6Co5Cu", "space_group": "Immm", "property": "Bader charges", "method": {"name": "r²SCAN, with Bader's analysis of the density", "program": "our DFT code", "known_error": "In our tests on over 100 crystals, our DFT code's and VASP's mean charges of an element differed by 0.01 e in the median, and by about 0.3 e at most, in perchlorates, where our DFT code's match a calculation with all the electrons."}, "notes": ["A Bader charge is not an oxidation state: in a salt it's usually smaller, and in an alloy it also counts how the atoms share the space.", "Our own script averages the atoms' charges, and gives any maximum of the density on a bond between two like atoms of a non-metal or metalloid to those atoms.", "Electrons between the atoms, as in an electride, count as an atom's unless the density has a maximum there.", "The remaining notes are on the crystal's structure and ground state.", "r²SCAN puts the magnetic metals Cr, Fe and Co too low in energy beside many of their compounds, so one that has been made can seem unstable, most of all where that element is among its competing phases.", "r²SCAN can give a metal moments that are too large, or that the real one lacks, and can choose the wrong order."], "values": {"mean_charges_e": {"Zr": 1.34, "Co": -1.37, "Cu": -1.23}, "mean_basin_volumes_Å3": {"Zr": 14.6, "Co": 18.9, "Cu": 18.1}}, "structure": {"cell": {"a": 4.554, "b": 6.435, "c": 13.659}, "sites": [["Zr", "4g", 0, 0.2477, 0], ["Zr", "8l", 0, 0.2509, 0.3324], ["Co", "2b", 0, 0.5, 0.5], ["Co", "4i", 0, 0, 0.1665], ["Co", "4j", 0.5, 0, 0.3337], ["Cu", "2c", 0.5, 0.5, 0]], "relaxed_in": "r²SCAN", "starting_structure": "a guess, made by putting other elements into a known structure and scaling its cell"}, "ground_state": {"method": "r²SCAN", "program": "our DFT code", "energy_above_hull_meV_per_atom": 18, "magnetic_order": "ferromagnetic"}, "run_times": {"this_property": ["Our DFT code, r²SCAN single point with Bader charges (12 atoms, 576 k-points, spin-polarised): 51 s on 16 vCPUs (AMD EPYC)."]}}